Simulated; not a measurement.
{"title": "Ligand's removal by a hydrogen atom, on α-cristobalite SiO₂(101) with 4.9 single silanols per nm²: first Si(nPr)Cl₃ binds at O–H and loses Cl as HCl; and in this step an H atom takes the grafted group's nPr, as C₃H₈", "sort": "ligand's removal by a hydrogen atom", "process": "Steps of this sort occur in a plasma's half-cycle of atomic layer deposition. These molecules and this surface are one of many combinations that were calculated for comparison, and need not be a working process.", "equation": "O–Si(nPr)Cl₂* + H → O–SiCl₂* + C₃H₈", "notation": "A star marks what is bound to the surface. The atoms before a grafted atom count the surface's hydrogens that its ligands have taken, and it may be bonded to more. nPr is propyl.", "surface": "α-cristobalite SiO₂(101) with 4.9 single silanols per nm², carrying the product of O–H* + Si(nPr)Cl₃ → O–Si(nPr)Cl₂* + HCl. Its Si atom is bonded to one O of the face's own", "molecules": ["Si(nPr)Cl₃, trichloro(propyl)silane", "H, hydrogen atom", "C₃H₈, propane"], "series": [{"series": "on α-cristobalite SiO₂(101) with 4.9 single silanols per nm²: first SiCl₃L binds at O–H and loses Cl as HCl; and in this step an H atom takes the grafted group's L, as HL", "what_changes": "the ligand L", "here": "nPr"}, {"series": "on α-cristobalite SiO₂(101) with 4.9 single silanols per nm²: first Si(nPr)Cl₃ binds at O–H and loses Cl as HCl; and in this step an H atom takes the grafted group's L, as HL", "what_changes": "which ligand L reacts", "here": "nPr"}], "method": {"slab": "The slab was cut from the bulk crystal, with two sheets of tetrahedra. Its lowest layers are held at the bulk's places, and their cut bonds are capped with H. Its top was annealed with the learned potential PET-MAD-S 1.6, and r²SCAN+rVV10 then chose among several forms. The cell has r²SCAN+rVV10's own lattice constants. For this record DFT relaxed all but the 40 held atoms of the slab's 124 (Si₃₃C₃H₂₂O₆₄Cl₂), in a periodic cell of 12.86 by 12.86 Å at 99° (1.63 nm²) that is 25 Å high.", "dft": "Plane-wave PAW DFT in our DFT code, with a cutoff of 540 eV (around which the plane waves fade out), the Γ point alone, Gaussian smearing of 0.01 eV and a dipole correction. Each gas is one molecule in a box, at the same cutoff. Structures were converged on r²SCAN+rVV10's own forces, to 0.03 eV/Å unless a doubt says otherwise, by our optimiser, in which a learned potential only chooses the next point. Each energy is then a single point with a search for lower electronic states, magnetic ones included. The values in HSE06-D3(BJ), rev-vdW-DF2, RPBE and ωB97M-V are such single points on r²SCAN+rVV10's structures, and not those methods' own minima or saddles. RPBE has no dispersion term, so can put a state that dispersion binds, as it does a large adsorbed molecule, far too high.", "search": "Paths were searched with the potential PET-MAD (PET-MAD-S 1.6, learned from r²SCAN without spin), with D3(BJ) added. From 1 choice of reacting atoms it relaxed 224 poses with the bonds half made, tried to climb from 39 of them to saddles, and drove the bonds from 52 other starts, and found 1 path. One of the lowest paths was then tried in DFT. Each saddle has a negative curvature in DFT, and was followed down on both sides. A lower path, or another reaction altogether, may exist. Any barrier between the gas and the path's start wasn't searched for in DFT.", "clusters": "A value “on a cluster” is the slab's in ωB97M-V, plus the named method's less ωB97M-V's on C3H9Cl2OSi, which is cut from each structure around the reacting atoms, with H on its 1 cut bonds. A gas is its own cluster. Those runs are our DFT code's, all-electron and scalar-relativistic, with the functionals in x2c-TZVPPall with added diffuse functions, and with no counterpoise correction. CCSD(T) is on restricted Hartree–Fock orbitals, with a frozen core and frozen natural orbitals, in x2c-TZVPPall, and MP2 adds the step to x2c-QZVPPall with diffuse functions, without extrapolating. Whatever the cluster leaves out, such as most of a molecule's binding by dispersion, stays the hybrid's. As a test of the cut, the change from r²SCAN+rVV10 to ωB97M-V in the barrier differs by 0.10 eV between cluster and slab, or 10% of that value.", "zero_point_terms": "They are harmonic, from the vibrations of 15 atoms at and around the reacting bonds, with all the others held. Each is for r²SCAN+rVV10's own states, and needn't suit a method whose value is between others.", "warnings": "The optimiser's points go through the program's interface for dynamics, which can warn of a trajectory's energy whenever the search jumps to an unrelated structure. A real change of electronic state at a given structure shows against its single point, and is then listed as a doubt."}, "known_errors": ["This sort of step hasn't been checked against measurements. Where 17 of our saddles' energies from the gas were set against experiments, mostly for small molecules on silicon and metals, r²SCAN+rVV10 was off by 0.38 eV on average (70% of their mean size), and too low in 16. On the same structures the error was 0.30 eV (55%) in rev-vdW-DF2, 0.28 eV (51%) in RPBE.", "In 97 random steps of this kind, searched with one potential, a second search with twice the tries found a path more than 0.1 eV lower, or one with no barrier, in 16, where barriers averaged 0.9 eV. Three slower ones hadn't ended, and neither search can find a mechanism that wasn't among its routes.", "On our structures, mostly of non-metals, VASP's single points repeated 133 of r²SCAN+rVV10's barriers to 0.008 eV on average (1% of their mean size), and 159 reaction energies to 0.012 eV (1%). A finer k-mesh moved such values by under 0.01 eV on average (under 1%), and by 0.17 eV at most.", "Energies are electronic ones, extrapolated to no smearing, with no zero-point, thermal or entropy terms and no spin–orbit coupling. They hold for this slab and coverage, and the slab's size wasn't varied for this case."], "reacting_bonds": {"site_and_mechanism": "at the ligand's C", "bonds_to_form": ["H125–C115"], "bonds_to_break": ["Si112–C115"]}, "outcome": "One saddle was found on the path.", "values": [{"quantity": "barrier", "definition": "The energy of the saddle less that of intermediate 1. That minimum lies above the reactants apart in CCSD(T) on a cluster and ωB97M-V, so there the rise from the gas is larger.", "eV": {"r²SCAN+rVV10": 1.0, "CCSD(T) on a cluster": 1.26, "HSE06-D3(BJ)": 1.12, "rev-vdW-DF2": 0.85, "RPBE": 0.92, "ωB97M-V": 1.26}, "agreement": "The slab's 4 methods with dispersion span 0.41 eV, or 41% of r²SCAN+rVV10's value.", "zero_point_term_to_add_eV": {"r²SCAN+rVV10": 0.05}}, {"quantity": "saddle's energy from the gas", "definition": "The energy of the saddle less that of the reactants apart. It's negative where the saddle lies below the gas's level.", "eV": {"r²SCAN+rVV10": 0.99, "CCSD(T) on a cluster": 1.34, "HSE06-D3(BJ)": 1.14, "rev-vdW-DF2": 0.83, "RPBE": 1.02, "ωB97M-V": 1.34}, "agreement": "The slab's 4 methods with dispersion agree on the sign, and span 0.51 eV, or 52% of r²SCAN+rVV10's value. RPBE, without dispersion, has the same sign as r²SCAN+rVV10.", "zero_point_term_to_add_eV": {"r²SCAN+rVV10": 0.07}}, {"quantity": "reverse barrier", "definition": "The energy of the saddle less that of intermediate 2. In RPBE, another of the path's saddles or minima gives a larger value, which is the one given.", "eV": {"r²SCAN+rVV10": 1.73, "CCSD(T) on a cluster": 1.93, "HSE06-D3(BJ)": 1.8, "rev-vdW-DF2": 1.69, "RPBE": 1.88, "ωB97M-V": 1.89}, "agreement": "The slab's 4 methods with dispersion span 0.20 eV, or 12% of r²SCAN+rVV10's value.", "zero_point_term_to_add_eV": {"r²SCAN+rVV10": -0.17}}, {"quantity": "largest rise", "definition": "Each method's own largest rise from one state to a later one, between the reactants and the products, among the states that it calculated. In r²SCAN+rVV10 it's from intermediate 1 to the saddle.", "eV": {"r²SCAN+rVV10": 1.0, "CCSD(T) on a cluster": 1.34, "HSE06-D3(BJ)": 1.14, "rev-vdW-DF2": 0.85, "RPBE": 1.02, "ωB97M-V": 1.34}, "agreement": "The slab's 4 methods with dispersion span 0.49 eV, or 49% of r²SCAN+rVV10's value.", "zero_point_term_to_add_eV": {"r²SCAN+rVV10": 0.05}}, {"quantity": "adsorption energy", "definition": "The energy of intermediate 1 less that of the reactants apart. It's negative where the gas binds, before it reacts. Only places near the reacting sites were searched.", "eV": {"r²SCAN+rVV10": -0.01, "CCSD(T) on a cluster": 0.09, "HSE06-D3(BJ)": 0.01, "rev-vdW-DF2": -0.02, "RPBE": 0.1, "ωB97M-V": 0.08}, "agreement": "The slab's 4 methods with dispersion lie on both sides of zero, and span 0.10 eV.", "zero_point_term_to_add_eV": {"r²SCAN+rVV10": 0.02}}, {"quantity": "reaction energy", "definition": "The energy of the products apart less that of the reactants apart. It's negative where the step releases energy. The surface after was relaxed from this path's end, and may not be in its lowest form.", "eV": {"r²SCAN+rVV10": -0.45, "CCSD(T) on a cluster": -0.29, "HSE06-D3(BJ)": -0.34, "rev-vdW-DF2": -0.6, "RPBE": -1.12, "ωB97M-V": -0.24}, "agreement": "The slab's 4 methods with dispersion agree on the sign, and span 0.36 eV, or 80% of r²SCAN+rVV10's value. RPBE, without dispersion, has the same sign as r²SCAN+rVV10.", "zero_point_term_to_add_eV": {"r²SCAN+rVV10": 0.22}}, {"quantity": "reaction energy before anything leaves", "definition": "The energy of the path's end less that of the reactants apart.", "eV": {"r²SCAN+rVV10": -0.69, "CCSD(T) on a cluster": -0.53, "HSE06-D3(BJ)": -0.61, "rev-vdW-DF2": -0.81, "RPBE": -0.85, "ωB97M-V": -0.49}, "agreement": "The slab's 4 methods with dispersion agree on the sign, and span 0.32 eV, or 46% of r²SCAN+rVV10's value. RPBE, without dispersion, has the same sign as r²SCAN+rVV10.", "zero_point_term_to_add_eV": {"r²SCAN+rVV10": 0.23}}, {"quantity": "desorption energy of what leaves", "definition": "The energy of the products apart less that of the path's end. It includes the surface's relaxation afterwards, and no barrier to it was searched for.", "eV": {"r²SCAN+rVV10": 0.24, "CCSD(T) on a cluster": 0.24, "HSE06-D3(BJ)": 0.27, "rev-vdW-DF2": 0.22, "RPBE": -0.27, "ωB97M-V": 0.24}, "agreement": "The slab's 4 methods with dispersion agree on the sign, and span 0.05 eV, or 21% of r²SCAN+rVV10's value. RPBE, without dispersion, has the opposite sign to r²SCAN+rVV10.", "zero_point_term_to_add_eV": {"r²SCAN+rVV10": -0.02}}], "rate_constants": {"about": "log₁₀ of rates in s⁻¹ over one saddle at one site, by harmonic transition-state theory. Each takes its method's energies, and r²SCAN+rVV10's quantum vibrations of the atoms that the zero-point terms cover, with those under 50 cm⁻¹ raised to that. The spread is that of the methods with dispersion. It isn't the whole error, since tunnelling, other paths, anharmonic motion and the other atoms' entropy are left out. None is given where a barrier is too low for the theory, or from a molecule that the method binds by under 3kT. They haven't been checked against measurements, and aren't rates of growth or etching.", "tables": [{"of": "From the gas over the saddle. It's for a free site and an ideal gas at 1 Torr, and holds while adsorbed molecules mostly desorb again. None is given where they would mostly fill the site.", "rates": [{"celsius": 100, "log10_per_second": {"r²SCAN+rVV10": -8.5, "CCSD(T) on a cluster": -13.2, "HSE06-D3(BJ)": -10.5, "rev-vdW-DF2": -6.4, "RPBE": -9.0, "ωB97M-V": -13.2}, "spread_in_decades": 6.8}, {"celsius": 200, "log10_per_second": {"r²SCAN+rVV10": -5.5, "CCSD(T) on a cluster": -9.3, "HSE06-D3(BJ)": -7.1, "rev-vdW-DF2": -3.9, "RPBE": -5.9, "ωB97M-V": -9.3}, "spread_in_decades": 5.4}, {"celsius": 300, "log10_per_second": {"r²SCAN+rVV10": -3.6, "CCSD(T) on a cluster": -6.7, "HSE06-D3(BJ)": -4.9, "rev-vdW-DF2": -2.2, "RPBE": -3.9, "ωB97M-V": -6.7}, "spread_in_decades": 4.5}, {"celsius": 400, "log10_per_second": {"r²SCAN+rVV10": -2.3, "CCSD(T) on a cluster": -4.9, "HSE06-D3(BJ)": -3.4, "rev-vdW-DF2": -1.1, "RPBE": -2.5, "ωB97M-V": -4.9}, "spread_in_decades": 3.8}]}, {"of": "Backwards from intermediate 2 over the saddle. The molecule can desorb instead, so this doesn't rank gases by how readily they react. In RPBE another saddle or minimum gives a larger rise, so there the step is probably slower.", "rates": [{"celsius": 100, "log10_per_second": {"r²SCAN+rVV10": -9.5, "CCSD(T) on a cluster": -12.3, "HSE06-D3(BJ)": -10.5, "rev-vdW-DF2": -8.9, "RPBE": null, "ωB97M-V": -11.7}, "spread_in_decades": 3.4}, {"celsius": 200, "log10_per_second": {"r²SCAN+rVV10": -5.1, "CCSD(T) on a cluster": -7.2, "HSE06-D3(BJ)": -5.9, "rev-vdW-DF2": -4.6, "RPBE": null, "ωB97M-V": -6.8}, "spread_in_decades": 2.6}, {"celsius": 300, "log10_per_second": {"r²SCAN+rVV10": -2.2, "CCSD(T) on a cluster": -3.9, "HSE06-D3(BJ)": -2.8, "rev-vdW-DF2": -1.8, "RPBE": null, "ωB97M-V": -3.6}, "spread_in_decades": 2.1}, {"celsius": 400, "log10_per_second": {"r²SCAN+rVV10": -0.1, "CCSD(T) on a cluster": -1.6, "HSE06-D3(BJ)": -0.7, "rev-vdW-DF2": 0.2, "RPBE": null, "ωB97M-V": -1.3}, "spread_in_decades": 1.8}]}]}, "notes": ["Where two minima follow each other on the path, the saddle between them wasn't located. They can differ in conformation or in bonding.", "A separate search over sites and conformers found no product of this equation alone that lies more than 0.05 eV below this path's."], "states": {"about": "All of these are r²SCAN+rVV10's, unless a key names another method. An atom's number is its place in the cell, and a bonded neighbour is any atom within about 1.3 times the sum of the covalent radii, which at a saddle can be a mere contact. Energies count from the surface before the step, with any arriving gas far away. An imaginary wavenumber is from DFT's curvature along a direction that the optimiser's model gave, so its size is a lower limit. Atoms' moments are Hirshfeld's. A slab's gap and edges are those of the whole thin slab at its k-points, surface states and underside included, so they aren't the material's own. Where a molecule has no bound empty level, its LUMO is a state of its box. The dipole is the whole cell's, and is positive where its positive end is on top.", "in_order": [{"state": "the surface before the step", "is": "a minimum", "lengths_Å": {"Si112–C115": 1.84}, "bonded_neighbours_Å": {"Si112": "O98 1.62, C115 1.84, Cl123 2.05, Cl124 2.06", "C115": "H121 1.10, H122 1.10, C114 1.54, Si112 1.84"}, "bader_charges_e": {"Si112": 3.08, "C115": -0.77}, "gap_eV": {"r²SCAN+rVV10": 6.51, "HSE06-D3(BJ)": 7.37}, "band_edges_from_the_vacuum_eV": {"r²SCAN+rVV10": {"highest_filled": -7.94, "lowest_empty": -1.43}, "HSE06-D3(BJ)": {"highest_filled": -8.59, "lowest_empty": -1.22}}, "dipole_e_Å": 0.02}, {"state": "the arriving gas", "is": "an atom of H", "bonded_neighbours_Å": {"H125": "none"}, "bader_charges_e": {"H125": 0.0}, "moments_muB": {"molecule": 1.0, "H125": 1.0}}, {"state": "the path's start", "is": "a minimum", "energy_eV": -0.01, "lengths_Å": {"H125–C115": 3.58, "Si112–C115": 1.84}}, {"state": "intermediate 1", "is": "a minimum", "energy_eV": -0.01, "lengths_Å": {"H125–C115": 4.48, "Si112–C115": 1.84}, "bonded_neighbours_Å": {"Si112": "O98 1.62, C115 1.84, Cl123 2.05, Cl124 2.06", "C115": "H121 1.09, H122 1.10, C114 1.54, Si112 1.84", "H125": "none"}, "bader_charges_e": {"Si112": 3.07, "C115": -0.78, "H125": 0.01}, "moments_muB": {"cell": 1.0, "H125": 0.89}, "gap_eV": {"r²SCAN+rVV10": 5.07, "HSE06-D3(BJ)": 6.81}, "dipole_e_Å": -0.02}, {"state": "the saddle", "is": "a saddle", "energy_eV": 0.99, "lengths_Å": {"H125–C115": 1.46, "Si112–C115": 2.08}, "angles_deg": {"Si112–C115–H125": 167}, "imaginary_wavenumber_per_cm": 1216, "bonded_neighbours_Å": {"Si112": "O98 1.63, Cl124 2.07, Cl123 2.07, C115 2.08", "C115": "H121 1.09, H122 1.10, C114 1.55, Si112 2.08", "H125": "none"}, "bader_charges_e": {"Si112": 2.66, "C115": -0.48, "H125": -0.01}, "moments_muB": {"cell": 1.0, "H125": 0.42, "Si112": 0.22}, "gap_eV": {"r²SCAN+rVV10": 2.13, "HSE06-D3(BJ)": 2.52}, "dipole_e_Å": -0.04}, {"state": "intermediate 2", "is": "a minimum", "energy_eV": -0.74, "lengths_Å": {"H125–C115": 1.09, "Si112–C115": 3.56}, "bonded_neighbours_Å": {"Si112": "O98 1.62, Cl123 2.05, Cl124 2.07", "C115": "H122 1.09, H125 1.09, H121 1.09, C114 1.52", "H125": "C115 1.09"}, "bader_charges_e": {"Si112": 2.37, "C115": 0.04, "H125": 0.0}, "moments_muB": {"cell": 1.0, "Si112": 0.62, "Cl124": 0.12, "Cl123": 0.11}, "gap_eV": {"r²SCAN+rVV10": 2.53, "HSE06-D3(BJ)": 2.98}, "dipole_e_Å": -0.11}, {"state": "the path's end", "is": "a minimum", "energy_eV": -0.69, "lengths_Å": {"H125–C115": 1.09, "Si112–C115": 3.65}, "bonded_neighbours_Å": {"Si112": "O98 1.61, Cl123 2.05, Cl124 2.07", "C115": "H122 1.09, H125 1.09, H121 1.10, C114 1.52", "H125": "C115 1.09"}, "bader_charges_e": {"Si112": 2.36, "C115": 0.03, "H125": 0.0}, "moments_muB": {"cell": 1.0, "Si112": 0.62, "Cl124": 0.12, "Cl123": 0.11}, "gap_eV": {"r²SCAN+rVV10": 2.48, "HSE06-D3(BJ)": 2.91}, "dipole_e_Å": -0.1}, {"state": "the surface after the step", "is": "a minimum", "bonded_neighbours_Å": {"Si112": "O98 1.62, Cl123 2.05, Cl124 2.06"}, "bader_charges_e": {"Si112": 2.36}, "moments_muB": {"cell": 1.0, "Si112": 0.67, "Cl123": 0.12, "Cl124": 0.12}, "gap_eV": {"r²SCAN+rVV10": 2.56, "HSE06-D3(BJ)": 3.02}, "band_edges_from_the_vacuum_eV": {"r²SCAN+rVV10": {"highest_filled": -6.26, "lowest_empty": -3.7}, "HSE06-D3(BJ)": {"highest_filled": -6.7, "lowest_empty": -3.68}}, "dipole_e_Å": -0.11}, {"state": "the leaving gas", "is": "a molecule of C₃H₈", "lengths_Å": {"H125–C115": 1.09}, "bonded_neighbours_Å": {"C115": "H122 1.09, H125 1.09, H121 1.09, C114 1.52", "H125": "C115 1.09"}, "bader_charges_e": {"C115": 0.05, "H125": -0.02}, "homo_lumo_gap_eV": {"r²SCAN+rVV10": 7.92, "HSE06-D3(BJ)": 8.31}}]}, "structures": {"about": "Positions in Å of the reacting groups and the atoms that hold them, with the vacuum along +z. The slab is periodic in its plane, so two bonded atoms may be printed a cell apart. The minima and saddles are r²SCAN+rVV10's.", "the path's start": "O98 1.27 11.23 13.82; Si112 1.29 10.91 15.41; C113 -0.62 7.99 16.39; C114 -1.00 9.18 15.53; C115 -0.40 10.51 16.03; H116 -0.96 8.14 17.42; H117 0.46 7.83 16.42; H118 -1.08 7.07 16.02; H119 -0.70 8.99 14.49; H120 -2.08 9.29 15.50; H121 -0.41 10.55 17.12; H122 -1.01 11.36 15.69; Cl123 2.68 9.45 15.73; Cl124 2.00 12.62 16.33; H125 -3.51 11.86 14.90", "the saddle": "O98 1.27 11.22 13.83; Si112 1.23 10.84 15.41; C113 -0.62 7.94 16.57; C114 -0.78 8.89 15.39; C115 -0.73 10.36 15.86; H116 -1.43 8.10 17.29; H117 0.33 8.12 17.08; H118 -0.64 6.91 16.24; H119 0.00 8.68 14.64; H120 -1.74 8.71 14.89; H121 -0.65 10.58 16.93; H122 -1.04 11.18 15.21; Cl123 2.78 9.50 15.75; Cl124 1.73 12.59 16.40; H125 -2.16 10.35 16.16", "the path's end": "O98 1.30 11.26 13.86; Si112 1.53 11.09 15.45; C113 -1.20 8.06 17.90; C114 -1.08 7.60 16.45; C115 -1.28 8.75 15.47; H116 -2.17 8.51 18.09; H117 -0.43 8.80 18.13; H118 -1.08 7.23 18.59; H119 -0.10 7.14 16.28; H120 -1.82 6.82 16.24; H121 -0.56 9.56 15.68; H122 -1.15 8.45 14.43; Cl123 2.66 9.43 15.82; Cl124 2.51 12.77 16.14; H125 -2.27 9.19 15.57"}, "run_times": ["search for the lowest product with the learned potential PET-MAD and D3(BJ), 2 runs (125 to 126 atoms): 573 to 834 s each on 16 vCPUs (AMD EPYC).", "first guesses at the step's saddles with the learned potential PET-MAD and D3(BJ) (126 atoms): 289 s on 16 vCPUs (Intel Xeon).", "relaxations with a learned potential, and not DFT (124 atoms): 35 s on one shared H100.", "checks of the proposed structures with the learned potential PET-MAD and D3(BJ) (126 atoms): 37 s on 8 vCPUs (AMD EPYC).", "r²SCAN+rVV10 relaxation in our DFT code, with the learned potential PET-MAD choosing the steps, 10 runs (112 to 125 atoms): 32 to 1,558 s each on 16 vCPUs (AMD EPYC, Intel Xeon, Intel Xeon 6975P-C).", "r²SCAN+rVV10 single point in our DFT code, with a search for lower electronic states, 15 runs (112 to 125 atoms): 43 to 331 s each on 16 vCPUs (AMD EPYC, Intel Xeon, Intel Xeon 6975P-C).", "r²SCAN+rVV10 relaxation of a molecule in our DFT code, with the learned potential PET-MAD choosing the steps, 4 runs (1 to 14 atoms): 27 to 36 s each on 8 vCPUs (AMD EPYC, Intel Xeon).", "r²SCAN+rVV10 single point of a molecule in our DFT code, with a search for lower electronic states, 4 runs (1 to 14 atoms): 26 to 46 s each on 8 vCPUs (AMD EPYC, AMD EPYC 9755).", "search for the step's paths with the learned potential PET-MAD and D3(BJ) (125 atoms): 10,438 s on 16 vCPUs (AMD EPYC).", "r²SCAN+rVV10 search for saddles and their ends in our DFT code, with the learned potential PET-MAD choosing the steps (125 atoms): 2,669 s on 16 vCPUs (AMD EPYC).", "rev-vdW-DF2 single point of a molecule in our DFT code, with a search for lower electronic states, 2 runs (1 to 11 atoms): 17 to 32 s each on 8 vCPUs (AMD EPYC, Intel Xeon).", "RPBE single point of a molecule in our DFT code, with a search for lower electronic states, 2 runs (1 to 11 atoms): 10 to 12 s each on 8 vCPUs (AMD EPYC, Intel Xeon).", "HSE06-D3(BJ) single point of a molecule in our DFT code, with a search for lower electronic states, 2 runs (1 to 11 atoms): 9 to 27 s each on 8 vCPUs (AMD EPYC, Intel Xeon).", "ωB97M-V single point of a molecule in our DFT code, with a search for lower electronic states, 2 runs (1 to 11 atoms): 31 to 147 s each on 8 vCPUs (AMD EPYC, AMD EPYC 9755).", "rev-vdW-DF2 single point in our DFT code, with a search for lower electronic states (124 atoms): 61 s on 16 vCPUs (Intel Xeon).", "RPBE single point in our DFT code, with a search for lower electronic states (124 atoms): 41 s on 16 vCPUs (Intel Xeon).", "HSE06-D3(BJ) single point in our DFT code, with a search for lower electronic states (124 atoms): 17 s on one H200.", "ωB97M-V single point in our DFT code, with a search for lower electronic states (124 atoms): 29 s on one H200.", "rev-vdW-DF2 single points on 5 structures in our DFT code, with a search for lower electronic states (125 atoms): 848 s on 16 vCPUs (Intel Xeon).", "RPBE single points on 5 structures in our DFT code, with a search for lower electronic states (125 atoms): 276 s on 16 vCPUs (AMD EPYC).", "HSE06-D3(BJ) single points on 5 structures in our DFT code, with a search for lower electronic states (125 atoms): 837 s on 16 vCPUs (AMD EPYC).", "ωB97M-V single points on 5 structures in our DFT code, with a search for lower electronic states (125 atoms): 3,687 s on 16 vCPUs (Intel Xeon).", "r²SCAN+rVV10 force constants by finite differences in our DFT code, 6 runs (114 to 125 atoms): 534 to 3,642 s each on 16 vCPUs (AMD EPYC, AMD EPYC 9755, Intel Xeon).", "r²SCAN+rVV10 force constants by finite differences in our DFT code, 2 runs (1 to 11 atoms): 34 to 296 s each on 8 vCPUs (AMD EPYC, Intel Xeon).", "single points of a molecule or a capped cluster in HSE06-D3(BJ), ωB97M-V, r²SCAN+rVV10, in a triple-zeta basis, in our DFT code, 8 runs (1 to 16 atoms): 3 to 43 s each on 8 vCPUs (AMD EPYC, AMD EPYC 9755).", "CCSD(T) of a molecule or a capped cluster in a triple-zeta basis, with MP2 in a quadruple-zeta one, in our DFT code, 5 runs (15 to 16 atoms): 40 to 304 s each on 16 vCPUs (AMD EPYC, Intel Xeon).", "CCSD(T) of a molecule or a capped cluster in a triple-zeta basis, with MP2 in a quadruple-zeta one, in our DFT code, 3 runs (1 to 11 atoms): 2 to 38 s each on 8 vCPUs (AMD EPYC, AMD EPYC 9755)."]}